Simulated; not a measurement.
{"formula": "Sn5SeS4", "space_group": "C2/m", "property": "lattice thermal conductivity", "of": {"temperature_K": 600}, "method": {"name": "the phonons' Boltzmann equation by relaxation times, with three-phonon and isotope scattering but none by electrons, and wave-like tunnelling between branches, on forces from r²SCAN+rVV10", "program": "The DFT code and phono3py 4.13, with our own scripts for the force constants", "known_error": "In our tests near 300 K, some in PBEsol, crystals that were too anharmonic for this method or had imaginary modes came out at 0.3 to 4 times the measured value."}, "notes": ["Se and S are ordered here on sites with like surroundings, over which a real sample may mix them at random. The conductivity is the ordered model's. Scattering by disorder is left out, so the disordered alloy's may be several times lower, above all where it mixes unlike masses.", "An element's sites are numbered in the order in which the structure lists them.", "The supercells' electrons are smeared by 0.2 eV, which weakens any anomaly that comes from the Fermi surface.", "Wavevectors q are in the reciprocal axes of the conventional cell.", "The values leave out spin–orbit coupling.", "The remaining notes are on the crystal's structure and ground state.", "The ground state's two gaps alone don't show whether spin–orbit coupling has inverted the bands."], "caution": "Some of these results are doubtful; see the notes after them.", "structure": {"cell": {"a": 13.652, "b": 4.116, "c": 10.084, "beta": 119.44}, "sites": [["Sn", "2a", 0, 0, 0], ["Sn", "4i", 0.2024, 0, 0.8048], ["Sn", "4i", 0.3973, 0, 0.6065], ["Se", "2c", 0, 0, 0.5], ["S", "4i", 0.2015, 0, 0.2948], ["S", "4i", 0.4044, 0, 0.1044]], "relaxed_in": "r²SCAN+rVV10", "starting_structure": "a calculated one from the Alexandria database"}, "values": {"conductivity_W_per_m_K": null}, "ground_state": {"method": "r²SCAN+rVV10", "program": "dft", "energy_above_hull_meV_per_atom": 84, "magnetic_order": "none"}, "notes_on_the_results": {"notes": ["The conductivity isn't settled, since the fitted force constants give imaginary phonons, among them one of 74i cm⁻¹ at q = (1/2, 1/2, 0) (in the Brillouin zone of C2/m), with 59% of its kinetic energy on S (34% on S2 and 25% on S1) and 33% on Sn (15% on Sn2 and 10% on Sn3). That may be the fit's error or a real instability.", "With the imaginary modes simply left out, phono3py gives 0.89 W/(m K) at 600 K, as a mean over directions, with principal values from 0.84 to 0.95. That is by relaxation times and tunnelling, and without four-phonon scattering. It may be far off, and counts as no value. In our test in DFT, five real crystals with modes of up to 110i cm⁻¹ came out at 0.3 to 1.9 times their measured conductivities.", "In r²SCAN+rVV10 the crystal has no gap, or one of under 0.1 eV. Heat that electrons carry, which is most of a good metal's, is left out, and so is their scattering of phonons. In our test, InAs, InSb and black phosphorus, whose calculated gaps are under 0.1 eV, came within 13% of their measured conductivities. Cu, TiC and θ-TaN came within 15% of the lattice's part in published calculations that have that scattering, but W was 4 times as high. Al was about 2 to 3.5 times as high as published even without it. TiN, HfN, TaC and NbC, which were checked for their high values, were 4 to 9 times as high as published lattice parts.", "Its harmonic spectrum, by frozen waves, leaves it unsettled whether any mode is imaginary. The lowest came out at 83i cm⁻¹ at the zone-boundary point q = (1, 0, 0). This metal's bands cross so steeply that the k-mesh of its ground state shows a gap. In our test on such a metal, KMo₃Se₃, a strongly imaginary mode vanished with three times the k-points along its chains.", "The remaining notes are on the crystal's structure and ground state.", "The ground state's bands, in r²SCAN+rVV10, touch or overlap only slightly, and that functional can close a real gap."]}, "run_times": {"this_property": ["Drawing of randomly displaced supercells: 1 s on 4 vCPUs (Intel Xeon).", "r²SCAN+rVV10 single point, 146 runs: from 11 s (30 atoms, 24 k-points) to 47 s (50 atoms, 40 k-points) on 16 vCPUs (AMD EPYC), summing to 55 min.", "phono3py, harmonic phonons, after a fit of force constants to given forces (10 atoms, 1,050 q-points): 47 s on 16 vCPUs (AMD EPYC).", "phono3py, phonon Boltzmann transport by relaxation times with three-phonon scattering, after a fit of force constants to given forces (10 atoms, 1,050 q-points): 8.2 min on 16 vCPUs (AMD EPYC).", "Together these used 17 vCPU-hours."]}}